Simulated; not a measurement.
{"formula": "ZnP4", "space_group": "P4_12_12", "property": "Bader charges", "method": {"name": "r²SCAN, with Bader's analysis of the density", "program": "our DFT code", "known_error": "In our tests on over 100 crystals, our DFT code's and VASP's mean charges of an element differed by 0.01 e in the median, and by about 0.3 e at most, in perchlorates, where our DFT code's match a calculation with all the electrons."}, "notes": ["Sites are numbered by element in the order of the structure's list, and are given only where an element's atoms differ by 0.05 e or more.", "A Bader charge is not an oxidation state: in a salt it's usually smaller, and in an alloy it also counts how the atoms share the space.", "Our own script averages the atoms' charges, and gives any maximum of the density on a bond between two like atoms of a non-metal or metalloid to those atoms.", "The remaining notes are on the crystal's structure and ground state.", "The gap in r²SCAN is typically 20 to 30% too narrow, by our tests."], "structure": {"cell": {"a": 5.021, "c": 14.531}, "sites": [["Zn", "4a", 0.1969, 0.1969, 0], ["P", "8b", 0.0122, 0.8988, 0.1251], ["P", "8b", 0.0748, 0.6813, 0.799]], "relaxed_in": "r²SCAN", "starting_structure": "a calculated one from the Materials Project"}, "values": {"mean_charges_e": {"Zn": 0.77, "P": -0.19}, "charges_of_unlike_sites_e": {"P1": -0.29, "P2": -0.09}, "mean_basin_volumes_Å3": {"Zn": 12.9, "P": 19.7}}, "ground_state": {"method": "r²SCAN", "program": "our DFT code", "energy_above_hull_meV_per_atom": 57, "magnetic_order": "none"}, "run_times": {"this_property": ["Our DFT code, r²SCAN single point with Bader charges (20 atoms, 128 k-points): 31 s on 4 vCPUs (AMD EPYC)."]}}